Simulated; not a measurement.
{"formula": "YMg2Pt2", "space_group": "Cmc2_1", "property": "electric field gradients and quadrupole couplings", "method": {"name": "r²SCAN", "program": "dft", "known_error": "These runs use's own PAW data, which differ from the ground state's."}, "notes": ["The gradients are for atoms at rest. Vzz is the tensor's principal value of largest size. A coupling is the size of eQVzz/h, for the isotope's tabulated quadrupole moment Q (Stone, IAEA, INDC(NDS)-0833, 2021). A site's number counts its element's sites in the structure's order.", "Spin–orbit coupling is left out, which can move the gradients at and beside Pt. In our tests it moved some heavy elements' by next to nothing, and Bi's in Bi₂Se₃ by over half."], "caution": "Some of these results are doubtful; see the notes after them.", "structure": {"cell": {"a": 3.938, "b": 12.676, "c": 8.08}, "sites": [["Y", "4a", 0, 0.0935, 0], ["Mg", "4a", 0, 0.1809, 0.3888], ["Mg", "4a", 0, 0.3765, 0.1463], ["Pt", "4a", 0, 0.2648, 0.6838], ["Pt", "4a", 0, 0.4596, 0.8362]], "relaxed_in": "r²SCAN", "starting_structure": "a calculated one from the Alexandria database"}, "values": {"sites": {"Y": {"Vzz_1e21_V_per_m2": 8.16, "asymmetry": 0.17}, "Mg1": {"Vzz_1e21_V_per_m2": 0.83, "asymmetry": 0.7, "isotope": "25Mg", "quadrupole_coupling_size_MHz": 3.98, "highest_NQR_line_MHz": 1.11}, "Mg2": {"Vzz_1e21_V_per_m2": -0.56, "asymmetry": 0.46, "isotope": "25Mg", "quadrupole_coupling_size_MHz": 2.7, "highest_NQR_line_MHz": 0.78}, "Pt1": {"Vzz_1e21_V_per_m2": -19.6, "asymmetry": 0.2, "Vzz_axis": "towards a neighbouring Pt"}, "Pt2": {"Vzz_1e21_V_per_m2": -16.7, "asymmetry": 0.42, "Vzz_axis": "towards a neighbouring Pt"}}}, "ground_state": {"method": "r²SCAN", "program": "dft", "energy_above_hull_meV_per_atom": 71, "magnetic_order": "none"}, "notes_on_the_results": {"notes": ["By Löwdin's projections in the DFT code, Pt1's d orbitals hold 9.40 electrons, and dxy + dx²−y² − (dxz + dyz)/2 − dz² is +0.01, with z along the axis of Vzz; Pt2's d orbitals hold 9.32 electrons, and dxy + dx²−y² − (dxz + dyz)/2 − dz² is +0.08, with z along the axis of Vzz. These counts move charge from anions to cations, so they compare only between sites with like neighbours, and to about 0.03 electron. A positive imbalance makes Vzz more positive, but uneven p orbitals, which aren't counted, often outweigh it.", "The gradient at Pt1 and Pt2 is what is left of large parts that cancel.", "At Y, Mg1 and Mg2, a coarser mesh of k-points may change the gradient by up to a quarter, or by 0.04 × 10²¹ V/m² where it is small.", "We haven't compared a gradient at Pt1 and Pt2 with measurement, so the known error doesn't cover it."]}, "run_times": {"this_property": ["r²SCAN single point with electric field gradients (10 atoms, 1,920 k-points): 1.9 min on 4 vCPUs (Intel Xeon).", "r²SCAN single point with electric field gradients on a coarser k-mesh as a check (10 atoms, 960 k-points): 1.7 min on 4 vCPUs (Intel Xeon).", "r²SCAN single point (10 atoms, 450 k-points): 94 s on 4 vCPUs (Intel Xeon).", "Together these used 21 vCPU-minutes."]}}